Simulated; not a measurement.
{"material": "amorphous Si₁₇Te₈₃", "nominal_atomic_percent": {"Si": 17.0, "Te": 83.0}, "how_its_cells_were_made": "A learned potential (a NEP) cooled 6 melts of about 100 atoms (starting temperature 1200 K) at 0.7 K/ps, under 0.3 GPa, and another, PET-MAD, annealed them. VASP, in r²SCAN+rVV10 without spin, then relaxed each glass's atoms and volume at 0 K. The melts were cooled under a load, which was chosen to bring six trial glasses near their measured densities. So fast a quench leaves more disorder than a real glass has, and the composition may really crystallise or unmix.", "cell": "Number 1 of 6. One cell's values scatter about the glass's.", "atoms_in_the_cell": {"Si": 17, "Te": 83}, "structure": {"method": "A learned potential's quench, last relaxed in r²SCAN+rVV10 by our DFT code.", "cubic_cell_side_angstrom": 15.354, "positions_angstrom": {"Si": [[6.78, 1.21, 14.7], [14.82, 4.1, 14.8], [6.26, 4.55, 0.32], [9.07, 13.93, 0.22], [13.1, 6.22, 7.58], [5.65, 7.56, 6.89], [13.5, 4.83, 11.38], [14.19, 9.29, 7.35], [3.95, 8.22, 10.47], [9.73, 11.7, 0.55], [2.73, 11.73, 3.19], [3.14, 15.11, 4.63], [10.77, 14.12, 7.26], [12.51, 3.77, 14.53], [15.23, 12.03, 13.06], [7.1, 10.0, 9.59], [2.89, 9.51, 0.9]], "Te": [[4.34, 1.74, 14.19], [10.79, 7.88, 2.78], [1.36, 2.46, 11.6], [13.32, 4.14, 4.46], [2.65, 13.12, 7.74], [3.67, 6.48, 3.07], [6.43, 0.54, 8.99], [8.66, 1.89, 13.14], [8.08, 8.27, 11.19], [2.85, 1.88, 3.19], [7.49, 9.34, 7.15], [3.48, 11.97, 0.74], [11.34, 4.9, 6.37], [7.44, 9.63, 13.51], [7.52, 6.56, 1.24], [4.01, 3.75, 6.78], [8.72, 9.36, 3.75], [7.61, 10.92, 1.72], [13.96, 14.09, 12.14], [1.51, 7.78, 10.0], [12.57, 2.63, 12.24], [13.84, 9.95, 12.78], [0.11, 5.54, 12.82], [0.37, 1.72, 14.81], [5.62, 3.09, 11.32], [12.54, 14.93, 5.62], [1.88, 5.38, 6.18], [4.19, 0.27, 1.29], [7.32, 2.55, 1.48], [8.5, 12.06, 10.02], [3.55, 8.35, 5.79], [10.01, 14.7, 13.36], [3.15, 14.17, 12.97], [9.2, 6.19, 8.49], [9.96, 4.35, 10.43], [11.78, 11.83, 1.96], [11.61, 6.49, 11.73], [5.33, 3.69, 4.3], [2.16, 11.71, 12.12], [7.01, 1.64, 5.27], [12.73, 13.63, 14.83], [10.12, 10.48, 13.75], [3.77, 4.85, 0.68], [6.63, 13.95, 10.86], [4.42, 7.64, 12.92], [12.45, 12.55, 10.29], [11.0, 11.55, 7.42], [14.28, 1.48, 1.83], [12.34, 8.32, 8.79], [15.32, 13.31, 8.68], [6.61, 14.05, 14.93], [0.14, 3.06, 5.74], [14.46, 0.33, 7.48], [14.6, 9.58, 0.21], [1.27, 9.65, 2.91], [11.0, 14.96, 9.65], [1.92, 8.43, 14.19], [6.97, 4.76, 13.21], [8.42, 14.25, 6.38], [3.15, 0.39, 7.09], [5.32, 13.98, 3.94], [13.83, 7.2, 1.52], [10.89, 5.72, 14.47], [14.59, 7.3, 5.81], [9.89, 5.26, 2.06], [4.66, 10.55, 9.8], [0.01, 12.82, 0.1], [7.05, 6.05, 5.32], [5.37, 6.47, 9.2], [9.41, 15.22, 2.38], [0.74, 10.22, 8.76], [9.98, 13.1, 4.1], [4.62, 11.34, 4.82], [7.96, 3.83, 7.07], [1.22, 13.61, 3.95], [11.73, 2.15, 0.91], [13.29, 11.14, 5.88], [0.37, 5.23, 1.49], [14.39, 4.54, 9.05], [3.25, 4.24, 10.44], [5.02, 8.52, 1.82], [2.56, 0.17, 10.65], [9.0, 1.89, 9.01]]}}, "density": {"method": "The volume that VASP's r²SCAN+rVV10 gave after the learned potential's quench.", "known_error": "It was about 4% under the measured density in 32 chalcogenide glasses and films.", "g_per_cm3": 5.08}, "thermal_conductivity": {"method": "Calculated by the harmonic theory of Allen and Feldman, in r²SCAN+rVV10 without spin, by our plane-wave PAW DFT code. That relaxed the cell's atoms again at its volume, to 0.003 eV/Å, and found its force constants by perturbation theory, at 300 eV and Γ. They were interpolated to 4×4×4 wavevectors, with the long-ranged forces of the Born charges. A mode's diffusivity sums its couplings to the others by the heat flux, and we gave that sum's delta function a Gaussian's standard deviation of 0.28 meV, which is four spacings of the lower half of the modes. The modes have Bose–Einstein statistics, and the structure is frozen at every temperature. Anharmonicity, the long free paths of sound waves, any electrons' heat and a film's interfaces are left out.", "known_error": "It usually reads low, and it failed its check on changes. For about 35 chalcogenide glasses and films at room temperature, it gave a median of about 0.75 of the measured value, and 0.6 to 1.15 for eight in ten. Most bulk selenides read about 0.7, as did Ge₂Sb₂Te₅, the best-measured film, while one laboratory's films and two Te-rich glasses mostly read high. It followed the changes among bulk Ge–Ga–Se glasses, but among like tellurides it did worse than assuming none. Other temperatures are unchecked, and many such glasses soften or crystallise below 600 K.", "cautions": ["Some of these results are doubtful; see the notes after them."], "at_300_k_w_per_m_k": 0.117, "along_x_y_and_z_at_300_k_w_per_m_k": [0.109, 0.134, 0.109], "by_temperature_w_per_m_k": {"100 K": 0.11, "150 K": 0.114, "200 K": 0.116, "250 K": 0.117, "300 K": 0.117, "400 K": 0.118, "500 K": 0.118, "600 K": 0.118}, "notes_on_the_results": {"cautions": ["In this cell, some interpolated modes away from Γ are imaginary, and are left out."]}}, "dielectric_response": {"method": "Perturbation theory in r²SCAN+rVV10 by our DFT code, on one shifted k-point, with the ions' part from the harmonic modes at Γ. One soft mode can dominate that part in a cell.", "known_error": "These weren't checked against measurements, and defect levels in a quenched cell's gap can inflate them. In 99 chalcogenide cells the electronic constant was a median 6% above that of a method in VASP, and the static one 9%. In this cell, the program warned that the k-points may be too few for this response.", "electronic_dielectric_constant": 14.6, "static_dielectric_constant": 32.4, "mean_born_charges_e": {"Si": 1.98, "Te": -0.41}}, "run_times": ["r²SCAN+rVV10 relaxation, perturbation theory with a field and Allen–Feldman sums in our DFT code (100 atoms): 3,389 s on 16 vCPUs (AMD EPYC)."]}